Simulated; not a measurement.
{"formula": "NaLi2TcO4", "space_group": "I-42m", "property": "Bader charges", "method": {"name": "r²SCAN, with Bader's analysis of the density", "program": "our DFT code", "known_error": "In our tests on over 100 crystals, our DFT code's and VASP's mean charges of an element differed by 0.01 e in the median, and by about 0.3 e at most, in perchlorates, where our DFT code's match a calculation with all the electrons."}, "notes": ["A Bader charge is not an oxidation state: in a salt it's usually smaller, and in an alloy it also counts how the atoms share the space.", "Our own script averages the atoms' charges, and gives any maximum of the density on a bond between two like atoms of a non-metal or metalloid to those atoms.", "The remaining notes are on the crystal's structure and ground state.", "r²SCAN can choose the wrong magnetic order, or give one to a crystal that really has none."], "caution": "The crystal's structure or ground state is in some doubt; see the notes after the results.", "structure": {"cell": {"a": 5.149, "c": 7.032}, "sites": [["Na", "2a", 0, 0, 0], ["Li", "4d", 0, 0.5, 0.25], ["Tc", "2b", 0, 0, 0.5], ["O", "8i", 0.2099, 0.2099, 0.3561]], "relaxed_in": "r²SCAN", "starting_structure": "a calculated one from the Alexandria database"}, "values": {"mean_charges_e": {"Na": 0.88, "Li": 0.9, "Tc": 2.14, "O": -1.2}, "mean_basin_volumes_Å3": {"Na": 8.3, "Li": 3.1, "Tc": 12.2, "O": 16.6}}, "ground_state": {"method": "r²SCAN", "program": "our DFT code", "energy_above_hull_meV_per_atom": 69, "magnetic_order": "antiferromagnetic"}, "notes_on_the_results": {"notes": ["The remaining notes are on the crystal's structure and ground state.", "Without a U, the gap in r²SCAN of a compound with moments on an open d shell can be several times too narrow."]}, "run_times": {"this_property": ["Our DFT code, r²SCAN single point with Bader charges (16 atoms, 216 k-points, spin-polarised): 19 s on 16 vCPUs (Intel Xeon)."]}}